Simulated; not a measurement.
{"material": "amorphous SiO₂/largely crystalline HfO₂ with an oxide layer of 75% Tm and 25% C", "family": "dipole layers between amorphous silica and largely crystalline hafnia", "design": {"dopant": "Tm", "codopant": "C", "share": 25}, "added_cations_1e14_per_cm2": {"C": 1.81, "Tm": 5.44}, "method": "Learned potentials made this structure. NEP89 quenched the two films, and PET-MAD relaxed them, and then, with every mass set to 25 u, melted the middle of the stack at 5000 K, held it at 3200 K for 4.5 ps, cooled it to 1400 K in 9 ps and then to 100 K, and relaxed it. r²SCAN in our DFT code at 500 eV (PAW, Γ point, dipole correction) then relaxed it for up to 12 steps, towards 0.12 eV/Å. Atoms tagged 0 stayed where the potentials put them, and those tagged 2 moved as one body. The undoped stacks' and crystalline oxides' values were calculated beforehand in our DFT code, with the same PAW files. A threshold shift is the vacuum step of a blank, which is the same stack with a layer of HfO₂, less this stack's. The learned potential is poor for open 4f shells, so it melted Lu in place of Tm, and only the DFT relaxation tells the two apart. There Tm is trivalent, with its 4f electrons held in the core, so their levels are left out of the gap. In trials with C alone, no chain of bonds joined the silica to the hafnia in 12 of 16 cells. The shift of such a cell is that of two separate faces with the oxide between them, and not of a bonded gate stack. About half of the carbon was free CO₂.", "check_against_measurements": "This method missed its check: for six elements, differences between mean shifts were 0.32 V off, where 0.25 was allowed and predicting no change gives 0.44. That supports a large change's direction, and not its size. The other quantities are unchecked. No measured shift was compared for C. No measured shift was compared for Tm.", "limits": "There is no silicon channel, gate metal or fixed charge, and the layer was put at the interface by hand. The potentials have no explicit long-range electrostatics. PET-MAD's energies favour large dipoles more than r²SCAN's do, so it probably exaggerates differences between layers. The slab's free faces can set its gap. The melt's height is fixed by an assumed volume for each oxide, which the added thickness mostly repeats.", "note": "This is one small glass. Its step scatters from glass to glass by 0.6 to 1.2 V, depending on the layer, so only the mean of many is a prediction. A state's shares are as our DFT code divides it among the atoms, and another division would give other shares.", "caution": "Some of these results are doubtful; see the notes after them.", "zero_of_the_shifts": "The blank only adds HfO₂ to HfO₂, which should shift nothing, yet its vacuum step lies 0.26 ± 0.05 V from that of the stack with no layer, for an unknown cause. So the zero of these shifts is unsure by about that much, and those from the blank were mostly more negative than the measured ones.", "threshold_shift_of_all_cells_V": {"mean": -0.318, "standard_error": 0.092, "cells": 124, "mean_from_the_stack_with_no_layer": -0.047}, "r2SCAN": {"vacuum_step_hafnia_less_silica_eV": -2.565, "slab_gap_eV": 3.362, "highest_filled_state_shares": {"O": 0.95, "Si": 0.05, "Hf": 0.0, "Tm": 0.01, "C": 0.0}, "lowest_empty_state_shares": {"O": 0.39, "Si": 0.0, "Hf": 0.61, "Tm": 0.0, "C": 0.0}, "threshold_shift_V": 1.27, "largest_force_left_eV_per_angstrom": 0.089, "dopants": {"C": {"effective_coordination_number": 2.43, "oxygen_bond_angstrom": 1.217, "share_of_its_oxygens_on_Si": 0.0, "share_of_its_oxygens_on_Hf": 0.4}, "Tm": {"effective_coordination_number": 4.91, "oxygen_bond_angstrom": 2.195, "share_of_its_oxygens_on_Si": 0.56, "share_of_its_oxygens_on_Hf": 0.44}}, "Si_O_Si_bridges": 41, "oxygens_on_one_Si": 15, "O_O_bonds": 0}, "structure_from_the_learned_potentials": {"cell_angstrom": [10.5, 10.5, 29.0], "elements": "O O Si O O O O Si O O O Si O O O Si O Si Si O O O O O O O Si O Si Si O O O Si O O Si O Si O Si O O O O Si O O Si O Si O O O O Si O O Si O O Si Si O O Si Si O Si Si O O O O Hf O O O O O O O O O Hf Hf O Hf Hf O O Hf O Hf O O O Hf O Hf Hf O O O O O O Hf Hf O O O Hf Hf O O Hf O Hf O O Hf O O O Hf O O O O Hf Hf O Hf O O O Hf O O O O Hf Hf O O O Tm C O O O C O Tm Tm Tm O O Tm O O O O Tm", "tags": "100010011000011001001011001001101010111110011001111100111000010011110011221211122212221211122112112121212221221112121211222212211112221121112121111111111111111111111", "positions_angstrom": [[6.281, 9.251, 9.688], [10.329, 9.98, 5.277], [3.38, 1.358, 5.98], [6.757, 5.049, 8.174], [2.163, 7.329, 11.073], [6.169, 8.656, 5.477], [4.841, 9.188, 7.659], [0.45, 10.127, 13.036], [6.871, 3.715, 16.302], [3.032, 5.545, 5.052], [8.821, 7.913, 5.353], [7.364, 7.682, 6.02], [7.902, 3.769, 6.205], [7.751, 7.194, 10.188], [4.795, 0.928, 9.564], [0.332, 0.782, 6.095], [10.494, 8.426, 7.385], [3.894, 2.188, 9.015], [10.331, 9.633, 8.474], [9.469, 2.91, 8.201], [1.541, 4.172, 11.661], [4.723, 3.605, 8.801], [6.27, 5.054, 10.663], [3.542, 9.26, 10.028], [10.488, 4.592, 6.497], [1.016, 7.548, 5.086], [1.277, 3.507, 10.233], [3.54, 8.05, 5.714], [9.413, 3.357, 6.64], [5.768, 5.662, 13.794], [6.811, 6.162, 12.672], [0.295, 0.471, 7.699], [2.507, 2.5, 9.822], [10.304, 8.426, 5.755], [1.636, 9.732, 11.998], [1.853, 0.997, 5.66], [0.756, 3.384, 15.895], [4.265, 6.326, 13.746], [6.7, 3.038, 14.747], [8.749, 4.658, 10.63], [2.073, 8.868, 10.667], [9.912, 2.078, 5.773], [6.963, 6.157, 5.717], [7.314, 2.869, 9.559], [1.018, 4.585, 9.018], [3.625, 4.202, 5.818], [1.872, 6.428, 7.217], [4.867, 9.672, 18.292], [7.584, 8.405, 9.151], [1.17, 0.022, 14.429], [6.207, 4.112, 9.381], [0.631, 3.096, 14.356], [3.558, 1.579, 7.587], [3.666, 2.724, 5.128], [3.101, 1.339, 16.715], [4.826, 9.802, 9.208], [9.944, 8.802, 13.374], [4.324, 0.111, 5.513], [2.386, 6.914, 5.734], [5.187, 4.408, 6.185], [7.48, 7.823, 7.62], [7.717, 5.928, 11.263], [4.714, 9.126, 6.058], [2.556, 3.998, 7.041], [6.461, 8.987, 16.27], [9.897, 7.103, 13.4], [8.896, 3.333, 9.68], [0.561, 2.109, 17.005], [6.7, 4.818, 6.562], [1.29, 4.928, 7.453], [9.14, 6.46, 12.157], [8.83, 9.499, 9.105], [6.494, 5.749, 23.884], [1.244, 8.503, 22.123], [2.959, 3.06, 17.826], [1.235, 5.775, 21.932], [2.794, 6.818, 18.849], [3.011, 9.826, 20.363], [3.046, 4.927, 20.386], [4.748, 8.505, 22.112], [4.746, 0.53, 21.926], [6.494, 0.499, 23.879], [8.31, 9.759, 18.328], [2.991, 5.75, 23.878], [9.996, 9.623, 22.421], [8.242, 1.786, 23.516], [10.003, 7.096, 19.895], [8.242, 7.035, 23.514], [1.353, 0.488, 19.847], [2.878, 1.759, 19.491], [10.239, 1.738, 19.71], [4.744, 1.788, 23.51], [4.742, 3.253, 22.121], [4.596, 0.458, 19.759], [6.377, 4.56, 20.107], [9.993, 8.188, 23.948], [9.963, 0.821, 12.636], [8.434, 0.573, 19.828], [6.491, 8.19, 23.935], [4.772, 5.866, 19.619], [4.743, 7.04, 23.505], [2.229, 3.984, 16.237], [6.491, 2.94, 23.945], [10.232, 9.201, 16.408], [1.239, 3.251, 22.12], [9.991, 5.746, 23.884], [8.25, 8.5, 22.123], [10.032, 8.58, 18.354], [9.989, 4.37, 22.414], [9.99, 2.938, 23.941], [8.334, 7.268, 17.802], [8.209, 4.706, 18.291], [8.273, 6.068, 19.801], [2.99, 4.371, 22.414], [10.033, 9.763, 20.244], [2.997, 8.189, 23.935], [1.769, 10.342, 16.244], [9.997, 0.497, 23.892], [9.868, 3.305, 18.432], [6.577, 7.194, 19.993], [2.991, 2.939, 23.94], [2.996, 9.622, 22.41], [8.249, 0.524, 21.936], [4.745, 5.775, 21.928], [9.883, 4.552, 20.24], [1.242, 1.786, 23.512], [2.998, 0.498, 23.877], [4.533, 4.332, 18.214], [8.982, 6.979, 14.792], [6.534, 10.144, 20.219], [6.439, 3.444, 18.258], [6.494, 4.371, 22.415], [8.24, 3.246, 22.121], [1.24, 7.037, 23.512], [7.993, 2.19, 18.726], [8.139, 3.187, 14.024], [8.241, 5.774, 21.932], [1.182, 5.681, 19.832], [0.873, 6.822, 17.857], [5.302, 1.779, 18.295], [1.239, 0.528, 21.932], [5.3, 6.935, 17.872], [6.5, 9.622, 22.41], [6.534, 8.52, 18.375], [5.665, 4.033, 13.949], [10.011, 4.295, 16.518], [6.343, 6.236, 15.238], [2.409, 5.937, 12.529], [2.167, 6.906, 17.692], [3.498, 9.416, 15.78], [2.696, 6.993, 16.594], [6.102, 1.569, 15.022], [7.236, 0.287, 12.712], [10.27, 2.724, 10.483], [8.5, 8.94, 15.302], [4.674, 7.505, 15.843], [5.017, 0.358, 16.38], [1.298, 4.035, 18.704], [0.846, 6.511, 13.67], [8.221, 5.557, 16.222], [7.104, 1.129, 11.949], [0.929, 9.313, 9.603], [7.321, 9.909, 13.48], [1.277, 9.788, 18.248], [9.856, 2.885, 12.813]]}, "structure_after_r2SCAN": {"cell_angstrom": [10.5, 10.5, 29.0], "elements": "O O Si O O O O Si O O O Si O O O Si O Si Si O O O O O O O Si O Si Si O O O Si O O Si O Si O Si O O O O Si O O Si O Si O O O O Si O O Si O O Si Si O O Si Si O Si Si O O O O Hf O O O O O O O O O Hf Hf O Hf Hf O O Hf O Hf O O O Hf O Hf Hf O O O O O O Hf Hf O O O Hf Hf O O Hf O Hf O O Hf O O O Hf O O O O Hf Hf O Hf O O O Hf O O O O Hf Hf O O O Tm C O O O C O Tm Tm Tm O O Tm O O O O Tm", "tags": "100010011000011001001011001001101010111110011001111100111000010011110011221211122212221211122112112121212221221112121211222212211112221121112121111111111111111111111", "positions_angstrom": [[6.31, 9.257, 9.685], [10.329, 9.98, 5.277], [3.38, 1.358, 5.98], [6.757, 5.049, 8.174], [2.209, 7.382, 11.129], [6.169, 8.656, 5.477], [4.841, 9.188, 7.659], [0.64, 10.234, 12.94], [7.148, 3.729, 16.191], [3.032, 5.545, 5.052], [8.821, 7.913, 5.353], [7.364, 7.682, 6.02], [7.902, 3.769, 6.205], [7.811, 7.197, 10.138], [4.826, 0.93, 9.553], [0.332, 0.782, 6.095], [10.494, 8.426, 7.385], [3.917, 2.18, 9.007], [10.331, 9.633, 8.474], [9.469, 2.91, 8.201], [1.514, 4.161, 11.62], [4.723, 3.605, 8.801], [6.325, 5.064, 10.654], [3.578, 9.243, 9.966], [10.488, 4.592, 6.497], [1.016, 7.548, 5.086], [1.288, 3.486, 10.18], [3.54, 8.05, 5.714], [9.413, 3.357, 6.64], [5.975, 5.606, 13.719], [7.008, 6.148, 12.626], [0.295, 0.471, 7.699], [2.528, 2.49, 9.821], [10.304, 8.426, 5.755], [1.796, 9.898, 11.87], [1.853, 0.997, 5.66], [1.123, 3.381, 15.739], [4.484, 6.296, 13.688], [7.03, 3.09, 14.64], [8.827, 4.652, 10.597], [2.128, 8.896, 10.615], [9.912, 2.078, 5.773], [6.963, 6.157, 5.717], [7.323, 2.872, 9.566], [1.024, 4.59, 9.014], [3.625, 4.202, 5.818], [1.872, 6.428, 7.217], [5.249, 9.755, 18.101], [7.605, 8.421, 9.129], [1.431, 0.093, 14.304], [6.215, 4.115, 9.378], [1.003, 3.102, 14.203], [3.558, 1.579, 7.587], [3.666, 2.724, 5.128], [3.458, 1.386, 16.557], [4.864, 9.808, 9.185], [10.193, 8.864, 13.232], [4.324, 0.111, 5.513], [2.386, 6.914, 5.734], [5.187, 4.408, 6.185], [7.48, 7.823, 7.62], [7.837, 5.94, 11.195], [4.714, 9.126, 6.058], [2.556, 3.998, 7.041], [6.78, 9.038, 16.084], [10.068, 7.169, 13.263], [8.906, 3.309, 9.669], [0.882, 2.096, 16.821], [6.7, 4.818, 6.562], [1.29, 4.928, 7.453], [9.308, 6.522, 12.031], [8.833, 9.53, 9.098], [6.883, 5.831, 23.686], [1.633, 8.585, 21.925], [3.381, 3.115, 17.677], [1.625, 5.857, 21.734], [3.144, 6.866, 18.636], [3.399, 9.88, 20.17], [3.426, 5.0, 20.193], [5.137, 8.587, 21.913], [5.136, 0.612, 21.728], [6.883, 0.581, 23.681], [8.688, 9.824, 18.105], [3.381, 5.832, 23.68], [10.386, 9.705, 22.223], [8.631, 1.868, 23.318], [10.389, 7.14, 19.719], [8.632, 7.117, 23.315], [1.728, 0.526, 19.644], [3.241, 1.807, 19.32], [10.613, 1.761, 19.503], [5.133, 1.87, 23.312], [5.132, 3.335, 21.923], [4.969, 0.52, 19.564], [6.767, 4.645, 19.942], [10.383, 8.27, 23.75], [10.087, 0.913, 12.677], [8.816, 0.609, 19.627], [6.881, 8.272, 23.737], [5.143, 5.954, 19.42], [5.133, 7.122, 23.307], [2.596, 3.98, 16.095], [6.881, 3.022, 23.747], [10.594, 9.224, 16.237], [1.629, 3.332, 21.922], [10.38, 5.828, 23.686], [8.639, 8.582, 21.925], [10.397, 8.61, 18.157], [10.378, 4.452, 22.215], [10.38, 3.02, 23.743], [8.678, 7.302, 17.673], [8.573, 4.747, 18.089], [8.645, 6.128, 19.586], [3.379, 4.453, 22.215], [10.411, 9.803, 20.055], [3.386, 8.271, 23.736], [2.101, 10.401, 16.081], [10.386, 0.579, 23.694], [10.231, 3.339, 18.253], [6.948, 7.27, 19.818], [3.38, 3.021, 23.742], [3.386, 9.704, 22.212], [8.638, 0.606, 21.737], [5.134, 5.857, 21.73], [10.253, 4.604, 20.042], [1.631, 1.868, 23.314], [3.387, 0.58, 23.679], [4.925, 4.424, 18.052], [9.144, 7.133, 14.652], [6.916, 10.205, 20.033], [6.808, 3.501, 18.126], [6.883, 4.453, 22.217], [8.629, 3.328, 21.923], [1.63, 7.119, 23.314], [8.346, 2.236, 18.582], [8.471, 3.503, 14.023], [8.63, 5.856, 21.734], [1.557, 5.717, 19.625], [1.214, 6.83, 17.656], [5.619, 1.87, 18.11], [1.628, 0.61, 21.734], [5.631, 7.034, 17.708], [6.889, 9.704, 22.212], [6.91, 8.569, 18.187], [5.889, 3.97, 13.849], [10.387, 4.307, 16.356], [6.584, 6.161, 15.148], [2.549, 5.904, 12.491], [2.506, 6.931, 17.482], [3.829, 9.483, 15.594], [3.026, 6.999, 16.379], [6.617, 1.549, 14.852], [7.362, 0.204, 12.51], [10.301, 2.687, 10.437], [8.815, 9.134, 15.124], [4.995, 7.56, 15.653], [5.368, 0.404, 16.184], [1.677, 4.044, 18.54], [0.963, 6.478, 13.621], [8.555, 5.541, 15.982], [7.209, 1.11, 11.821], [0.927, 9.272, 9.594], [7.474, 9.764, 13.204], [1.656, 9.801, 18.074], [10.12, 3.033, 12.718]]}, "notes_on_the_results": {"known_limit": "Where our DFT code holds a lanthanide's 4f shell in the core, it uses pslibrary's PAW files with an added f projector. That projector was set by agreement with VASP, so a repeat in VASP isn't wholly independent. "}, "run_times": ["melt and quench of 2 cells with the learned potential PET-MAD, 64 runs (165 atoms): 2,733 to 6,020 s each on 4 vCPUs (AMD EPYC).", "r²SCAN relaxation in our DFT code, 126 runs (165 atoms): 150 to 1,183 s each on 16 vCPUs (AMD EPYC, Intel Xeon).", "HSE06 single point in our DFT code, 4 runs (165 atoms): 540 to 1,807 s each on 16 vCPUs (AMD EPYC, Intel Xeon)."]}